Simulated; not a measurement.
{"title": "Selective deposition: MoCl₅ [molybdenum pentachloride] on a layer of the inhibitor benzotriazole on bare Mo(110)", "layer": {"each_molecule_binds_by": "benzotriazole → C₆H₅N₃*", "molecules_in_the_full_cell": 3, "molecules_per_nm2": 2.0, "note": "The layer is taken as given here, whether or not it would form and last at a process's temperature."}, "notation": "A star marks what is bound to the surface, and an inhibitor's group is written as its formula in square brackets.", "series": [{"series": "Selective deposition: MoCl₅ [molybdenum pentachloride] on a layer of benzotriazole on each surface", "what_changes": "the surface"}, {"series": "Selective deposition: each precursor on a layer of benzotriazole on bare Mo(110)", "what_changes": "the precursor"}, {"series": "Selective deposition: MoCl₅ [molybdenum pentachloride] on a layer of each inhibitor on bare Mo(110)", "what_changes": "the inhibitor"}], "method": {"slab": "The slab was cut from the bulk crystal, with 4 atomic layers. The lowest 2 are held at the bulk's places. Its pattern was then repeated in a wider cell. Learned potentials proposed the layer's packing. For this record DFT relaxed all but the 44 held atoms of the slab's 130 (Mo₈₈C₁₈H₁₅N₉), in a periodic cell of 12.96 by 13.34 Å at 117° (1.54 nm²) that is 25 Å high. Those atoms and that height are the full layer's.", "dft": "Plane-wave PAW DFT, with a cutoff of 510 eV (around which the plane waves fade out), a 2×2 mesh of k-points shifted from Γ by 0.5 and 0.5 of a step, Gaussian smearing of 0.2 eV and a dipole correction. Each gas is one molecule in a box, at the same cutoff. Structures were converged on r²SCAN+rVV10's own forces, to 0.05 eV/Å, or at worst 0.1, unless a doubt says otherwise, by our optimiser, in which a learned potential only chooses the next point. Each energy is then a single point with a search for lower electronic states, magnetic ones included. The values in optB88-vdW and rev-vdW-DF2 are such single points on r²SCAN+rVV10's structures, and not those methods' own minima or saddles.", "search": "The structures were proposed by the potential PET-MAD (PET-MAD-S 1.6, learned from r²SCAN without spin), with D3(BJ) added. For binding, the whole precursor was dropped on the layer from up to 32 starts, and the lowest were briefly annealed with the layer. A reaction's own start counts as bound too, unless the potential's way in to it has a hump that would hinder it. A lower start behind such a hump is noted, or listed as a reaction if it binds by over 1.8 eV. Each search's energies count from the lowest, in DFT, of a few forms of the layer alone, among them any lower one that it had itself made. These reactions were searched, unless a note says otherwise: the sort that is fastest on the clean face and up to two others, at the roomiest places that the layer leaves, and the likeliest of a few sorts of attack on the inhibitor. For each, the precursor was lowered into the layer from up to 32 starts, held with its bonds half made, and annealed. The lowest structures were climbed to saddles, or scanned along those bonds. Where the top was low, the precursor was also drawn back out by stages, to look for a higher point on its way in. DFT then converged the best path's top and its products, but didn't follow the path between them. A saddle has a negative curvature in DFT along the reacting bonds, and may have soft unstable motions besides. Where none was reached, the top is a structure that springs held, without the springs' energy, which can lie above or below the true saddle. Where the way in has a top too, the values are for the one whose free energy at 500 K is estimated to be higher, and each rate takes whichever is higher by its own method and temperature. A second learned potential also annealed some of the best structures, and its structure is used where DFT found that clearly lower. A lower pose or path, or another reaction altogether, may exist.", "states": "All of these are r²SCAN+rVV10's, unless a key names another method. An atom's number is its place in the cell, and a bonded neighbour is any atom within about 1.3 times the sum of the covalent radii, which at a saddle can be a mere contact. Energies count from the surface before the step, with any arriving gas far away. Atoms' moments are Hirshfeld's. The dipole is the whole cell's, and is positive where its positive end is on top. The room above a site is the mean distance to the inhibitors' nearest heavy atom from points 1.5, 3 and 4.5 Å above it, each counted up to 6 Å. Positions are those of the precursor and the atoms that hold it, with the vacuum along +z.", "rates": "Rates are by transition-state theory, from each named method's energies on r²SCAN+rVV10's structures, with a value for each temperature. The spread is the range of the methods' logarithms. rev-vdW-DF2 and optB88-vdW are close kin, so their agreement shows little. Gases are ideal, with their translation, rigid rotation, symmetry number and spin. Vibrations from the clean face are r²SCAN+rVV10's harmonic ones for the same sort of state without the inhibitor, so they leave out any entropy that crowding takes. Estimated vibrations come from a rule of ours, which turns a gas's rigid motions into soft vibrations and is fitted to calculated ones, so their prefactors are only typical ones. On 919 calculated states, most of them outside that fit, it misses the free energy's thermal part by 12% on average (about 13-fold in a rate at 280 °C), and by far more with bulky ligands, so it's shifted to match a like calculated state where there is one. Every site is taken to cover 0.2 nm², to match the calculated one, to ignore its neighbours and to trap each molecule that strikes it while it's empty. Desorption follows from that by detailed balance. “At once” marks a constant over kT/h, about 10¹³ s⁻¹, where this theory fails and no spread is given. A reaction's rate is how fast an unreacted site is converted for good, if that were its only reaction. A product can fall back until its by-product leaves, or until a further step uses it up, which is assumed to take a second. Only the time that a site spends unreacted is counted, so a rate can exceed that step's. A reaction with no barrier, whose product lies below the bound molecule, is taken straight from the gas, with no wait as that molecule, so its rate is an upper limit. The rate includes the wait for a molecule, so it can't exceed the collisions, and methods that all reach that limit may still differ on the barrier. Tunnelling, other conformers and a weakly bound molecule's free gliding are left out, so the spread isn't the whole error. These are single steps on an ideal face, and not rates of growth."}, "known_errors": ["This method's transition states missed our check against measurements: r²SCAN+rVV10 put 18 of 19, mostly of small molecules on silicon and metals, lower against the gas than experiments do, and was off by 0.38 eV on average (76% of their mean size, or 3.7 decades in a rate at 250 °C), and rev-vdW-DF2 by 0.30 eV (59%). A second check judged r²SCAN+rVV10's mean errors by pass marks that we fixed beforehand. Its measurements are mostly of small molecules, and its desorptions mostly of weakly bound ones, near 200 K. The 55 free-energy barriers to desorption from metals were 22% off, mostly too high, which passes, but is no better than guessing one value for all (rev-vdW-DF2 was 30% off, mostly too low, and misses). Without Au and Ag r²SCAN+rVV10's error is 32%, which would miss. The 31 on bare oxides and graphite were 18% off, which passes (rev-vdW-DF2 was 29% off, and misses). The 20 prefactors of desorption were 1.5 decades off, mostly too high, which only just passes, but is no better than guessing one value for all. The 16 free-energy barriers to a first reaction on metals were 26% off, mostly too low, which misses (rev-vdW-DF2 was 26% off, mostly too low, and misses). The 14 free-energy barriers to a layer's decomposition on metals were 51% off, mostly too high, which misses, and is no better than guessing one value for all (rev-vdW-DF2 was 50% off, and misses). The worst was four times too high, in a perfect layer that left its fragments no free site, and 3 more layers gave no value. The 10 chances that a precursor reacts at a collision were 4.2 decades off, too high in 8, which misses, and is no better than guessing one value for all (rev-vdW-DF2 was 4.0 decades off, too high in 8, and misses). About half of those references are our estimates from the dose that saturates a face, whereas the calculation is for its best site. The 12 chances that H₂ or CH₄ reacts at a collision with a metal were 1.6 decades off, too high in 12, which passes (rev-vdW-DF2 was 1.0 decades off, too high in 10, and passes). The 43 full layers' densities were 27% off, which misses. On metals the outcome was right for 42 of 43 molecules that react on heating, and 18 of 27 that leave whole, which misses. Another 5 of its slowest cases hadn't ended. No rate was checked for a precursor of Mo, Ru or Hf, on a native oxide, or for any precursor on a layer.", "The layer is one packing in a small periodic cell, on an ideal slab, and a missing molecule repeats in every cell. A real layer has a range of gaps, and boundaries and dirt, and can spread aside to make room. A co-reactant can also change it, as by hydrolysing a silane's remaining ligands. So these numbers don't say whether a real film grows. No barrier in a layer has been checked against a measurement.", "Forty cases on layers were searched again, from another seed and with twice the effort. In r²SCAN+rVV10, 76 bound states moved by 0.06 eV on average (5% of the binding), and three were lower by 0.2 to 0.9 eV. 126 reactions' tops moved by 0.15 eV (13% of their mean distance from the gas's level): 12 were lower by 0.2 to 1.3 eV, and 14 higher by 0.2 to 1.0. So the fastest rate at 250 °C moved over a hundredfold on 17 of 75 faces. Both searches share their potentials and their rules for sites, and can miss the same path.", "Outside the rates, energies are electronic ones, extrapolated to no smearing, with no zero-point, thermal or entropy terms and no spin–orbit coupling. They hold for this slab and coverage, and the slab's size wasn't varied for this case.", "These are calculated steps on ideal slabs, and no forecast of whether or where a film grows, even where the methods agree. A rule that we built on such steps called 22 of 50 published cases of selective deposition rightly (44%), where always saying “no selectivity” gets 25."], "on_the_full_layer": {"the_layer_alone": {"room_above_the_roomiest_site_Å": 2.4, "work_function_eV": 3.53, "dipole_e_Å": 1.11}, "binding": {"doubts": ["Some of these results are doubtful; see the notes after them."], "value": {"quantity": "adsorption energy of the whole precursor, which is negative where it binds", "eV": {"r²SCAN+rVV10": -3.9, "optB88-vdW": -3.28, "rev-vdW-DF2": -3.14}, "agreement": "The slab's 3 methods with dispersion agree on the sign, and span 0.76 eV, or 19% of r²SCAN+rVV10's value."}, "held_by": "bonding of its Mo to an inhibitor's N, bonding of its Cl to the face's Mo and hydrogen bonding of its Cl to an inhibitor's H", "shortest_distances_Å": {"its Cl to the face's Mo": 2.52, "its Mo to an inhibitor's N": 2.18}, "height_of_its_Mo_above_the_undisturbed_layer's_highest_heavy_atom_Å": 1.4, "bader_charge_of_the_bound_molecule_e": -1.24, "notes_on_the_results": {"doubts": ["The search moved inhibitors by up to 1.6 Å across the face, and the energies include that. No barrier to those moves was calculated, so the layer may block more than this shows."]}}, "reactions": [{"sort": "scission of its Mo–Cl bond", "equation": "MoCl₅ → MoCl₄* + Cl*", "outcome": "No barrier to the change of bonds was calculated, since in the learned potential this path's top lay over 0.4 eV under the gas, and the precursor didn't stay whole at its start.", "doubts": ["Some of these results are doubtful; see the notes after them."], "values": [{"quantity": "reaction energy with all the products on the surface, from the layer and the gas apart", "eV": {"r²SCAN+rVV10": -4.53, "optB88-vdW": -4.55, "rev-vdW-DF2": -4.14}, "agreement": "The slab's 3 methods with dispersion agree on the sign, and span 0.41 eV, or 9% of r²SCAN+rVV10's value."}], "states": [{"state": "the products on the surface", "energy_eV": -4.53, "lengths_Å": {"Mo131–Cl132": 4.46, "Mo131–Mo74": 2.58, "Cl132–Mo85": 2.61}, "height_of_its_Mo_above_the_undisturbed_layer's_highest_heavy_atom_Å": -0.2, "bonded_neighbours_Å": {"Mo74": "11 Mo at 2.58 to 3.18, Cl135 2.65", "Mo85": "Cl132 2.61, Cl133 2.61, 10 Mo at 2.62 to 3.20", "Mo131": "N95 2.14, Cl136 2.40, Cl134 2.52, Cl133 2.54, Cl135 2.70, Mo74 2.58, Mo70 2.71, Mo73 3.07", "Cl132": "Mo88 2.40, Mo79 2.59, Mo85 2.61"}, "bader_charges_e": {"Mo74": 0.17, "Mo85": 0.26, "Mo131": 1.17, "Cl132": -0.6}, "moments_muB": {"cell": 1.03, "Mo74": -0.06, "Mo85": -0.01, "Mo131": 0.98, "Cl132": 0.0}, "work_function_eV": 4.23, "dipole_e_Å": 0.51}], "positions_Å": {"the products on the surface": "Mo69 3.79 8.63 12.63; Mo73 1.13 8.12 12.84; Mo74 0.72 5.51 12.62; Mo78 -1.55 7.60 12.82; Mo79 -1.93 4.79 12.72; Mo80 2.94 3.25 12.71; Mo85 0.36 2.66 12.76; Mo88 -2.37 2.05 12.62; Mo131 1.94 5.95 14.85; Cl132 -1.46 3.07 14.59; Cl133 1.64 3.42 14.90; Cl134 2.58 8.38 14.88; Cl135 -0.76 5.95 14.78; Cl136 1.64 5.98 17.23"}, "notes_on_the_results": {"doubts": ["The search moved inhibitors by up to 3.8 Å across the face, and the energies include that. No barrier to those moves was calculated, so the layer may block more than this shows."]}}, {"sort": "the reaction of a pose as DFT relaxed it", "equation": "MoCl₅ → its products* (Mo–Cl parted)", "outcome": "A pose that the learned potential had reached from the gas, with springs keeping the precursor whole, reacted as DFT relaxed it. No barrier before that pose was searched for.", "values": [{"quantity": "reaction energy with all the products on the surface, from the layer and the gas apart", "eV": {"r²SCAN+rVV10": -2.96, "optB88-vdW": -2.51, "rev-vdW-DF2": -2.38}, "agreement": "The slab's 3 methods with dispersion agree on the sign, and span 0.58 eV, or 20% of r²SCAN+rVV10's value."}], "states": [{"state": "the products on the surface", "energy_eV": -2.96, "height_of_its_Mo_above_the_undisturbed_layer's_highest_heavy_atom_Å": 2.1, "bonded_neighbours_Å": {"Mo131": "N107 1.92, Cl132 2.29, Cl133 2.31, Cl135 2.32, Cl134 2.59"}, "bader_charges_e": {"Mo131": 1.86}, "moments_muB": {"cell": 1.98, "Mo131": 1.61}, "work_function_eV": 5.02, "dipole_e_Å": -0.16}]}], "not_searched": ["No further reaction was searched, since in the learned potential the precursor reacts freely with the face itself."], "note_on_the_rates": "The bound precursor hardly leaves at these temperatures, so its metal is taken up however slowly it then reacts.", "rates": {"celsius": [250, 400, 550], "gas_pressure_Pa": 10, "log10_collisions_with_a_site_per_second": [4.1, 4.1, 4.0], "the_whole_molecule": {"vibrations": "estimated", "entropy_of_adsorption_J_per_mol_K_at_400_C_and_1_bar": -195, "desorption": {"log10_prefactor_per_second_at_400_C": 18.1, "arrhenius_activation_energy_eV_at_400_C": {"r²SCAN+rVV10": 3.76, "rev-vdW-DF2": 3.0, "optB88-vdW": 3.14}, "log10_rate_constant_per_second": {"r²SCAN+rVV10": [-18.2, -10.1, -5.0], "rev-vdW-DF2": [-10.9, -4.4, -0.3], "optB88-vdW": [-12.3, -5.5, -1.2], "spread": [7.3, 5.7, 4.7]}}, "log10_share_of_sites_taken_if_it_did_not_react": {"r²SCAN+rVV10": [0.0, 0.0, 0.0], "rev-vdW-DF2": [0.0, 0.0, 0.0], "optB88-vdW": [0.0, 0.0, 0.0], "spread": [0.0, 0.0, 0.0]}}, "reactions": [{"equation": "MoCl₅ → MoCl₄* + Cl*", "note": "No barrier was found on the path to its product, so its rate is an upper limit.", "vibrations": "from the clean face and estimated", "log10_chance_that_a_colliding_molecule_reacts_before_it_leaves": {"r²SCAN+rVV10": [0.0, 0.0, 0.0], "rev-vdW-DF2": [0.0, 0.0, 0.0], "optB88-vdW": [0.0, 0.0, 0.0], "spread": [0.0, 0.0, 0.0]}, "log10_rate_per_site_per_second_if_it_were_the_only_reaction": {"r²SCAN+rVV10": [4.1, 4.1, 4.0], "rev-vdW-DF2": [4.1, 4.1, 4.0], "optB88-vdW": [4.1, 4.1, 4.0], "spread": [0.0, 0.0, 0.0]}}, {"equation": "MoCl₅ → its products* (Mo–Cl parted)", "note": "No barrier was found on the path to its product. By r²SCAN+rVV10 at 250 °C its product mostly falls back, so its rate rests on the assumed further step, and would be higher if that is quicker.", "vibrations": "estimated", "log10_rate_per_site_per_second_if_it_were_the_only_reaction": {"r²SCAN+rVV10": [-9.0, -7.0, -5.7], "rev-vdW-DF2": [-7.3, -5.7, -4.7], "optB88-vdW": [-7.5, -5.8, -4.7], "spread": [1.7, 1.3, 1.0]}}]}}, "on_the_layer_with_one_molecule_missing": {"the_layer_alone": {"room_above_the_roomiest_site_Å": 5.0, "work_function_eV": 3.88, "dipole_e_Å": 0.82}, "binding": {"notes_on_the_results": {"doubts": ["No sound bound state of the whole precursor was found, but a pose reacted as DFT relaxed it."]}}, "reactions": [{"sort": "scission of its Mo–Cl bond", "equation": "MoCl₅ → MoCl₄* + Cl*, where the product has changes beyond this equation (1 more Cl parted from the Mo)", "outcome": "No barrier to the change of bonds was calculated, since in the learned potential this path's top lay over 0.4 eV under the gas, and the precursor didn't stay whole at its start.", "doubts": ["Some of these results are doubtful; see the notes after them."], "values": [{"quantity": "reaction energy with all the products on the surface, from the layer and the gas apart", "eV": {"r²SCAN+rVV10": -7.27, "optB88-vdW": -6.61, "rev-vdW-DF2": -6.74}, "agreement": "The slab's 3 methods with dispersion agree on the sign, and span 0.66 eV, or 9% of r²SCAN+rVV10's value."}], "states": [{"state": "the products on the surface", "energy_eV": -7.27, "lengths_Å": {"Mo117–Cl119": 4.17, "Mo117–Mo85": 2.62, "Cl119–Mo88": 2.53}, "height_of_its_Mo_above_the_undisturbed_layer's_highest_heavy_atom_Å": -0.4, "bonded_neighbours_Å": {"Mo85": "Cl122 2.47, 11 Mo at 2.62 to 3.37", "Mo88": "Cl119 2.53, 11 Mo at 2.64 to 3.27", "Mo117": "Cl120 2.35, Cl121 2.36, Cl118 2.46, Mo79 2.48, Mo85 2.62, Mo74 2.70, Mo88 3.27", "Cl119": "Mo88 2.53, Mo68 2.56, Mo71 2.62"}, "bader_charges_e": {"Mo85": 0.22, "Mo88": 0.23, "Mo117": 0.84, "Cl119": -0.64}, "work_function_eV": 4.4, "dipole_e_Å": 0.37}], "positions_Å": {"the products on the surface": "Mo68 -2.69 -0.51 12.63; Mo71 -4.93 1.64 12.61; Mo74 0.79 5.42 12.70; Mo79 -1.94 4.93 12.59; Mo81 2.78 0.48 12.86; Mo84 -4.66 4.37 12.77; Mo85 0.30 2.76 12.74; Mo86 -0.02 -0.07 12.59; Mo88 -2.27 2.20 12.62; Mo117 -0.71 4.26 14.63; Cl118 -3.16 4.38 14.85; Cl119 -3.32 1.01 14.58; Cl120 0.98 5.78 15.22; Cl121 -0.71 3.03 16.65; Cl122 0.92 1.15 14.50"}, "notes_on_the_results": {"doubts": ["Bonds that the equation doesn't show have changed in the products on the surface (Mo117–Cl122 parted), and its energy includes that."]}}, {"sort": "the reaction of a pose as DFT relaxed it", "equation": "MoCl₅ → its products* (Mo–Cl parted)", "outcome": "A pose that the learned potential had reached from the gas, with springs keeping the precursor whole, reacted as DFT relaxed it. No barrier before that pose was searched for.", "values": [{"quantity": "reaction energy with all the products on the surface, from the layer and the gas apart", "eV": {"r²SCAN+rVV10": -7.44, "optB88-vdW": -6.72, "rev-vdW-DF2": -6.81}, "agreement": "The slab's 3 methods with dispersion agree on the sign, and span 0.72 eV, or 10% of r²SCAN+rVV10's value."}], "states": [{"state": "the products on the surface", "energy_eV": -7.44, "height_of_its_Mo_above_the_undisturbed_layer's_highest_heavy_atom_Å": -0.3, "bonded_neighbours_Å": {"Mo117": "Cl121 2.39, Cl122 2.47, Cl119 2.50, Cl118 2.67, Cl120 2.86, Mo88 2.57, Mo85 2.58, Mo79 2.74"}, "bader_charges_e": {"Mo117": 0.96}, "work_function_eV": 4.56, "dipole_e_Å": 0.23}]}], "not_searched": ["No further reaction was searched, since in the learned potential the precursor reacts freely with the face itself."], "rates": {"celsius": [250, 400, 550], "gas_pressure_Pa": 10, "log10_collisions_with_a_site_per_second": [4.1, 4.1, 4.0], "reactions": [{"equation": "MoCl₅ → MoCl₄* + Cl*, where the product has changes beyond this equation (1 more Cl parted from the Mo)", "note": "No barrier was found on the path to its product, so its rate is an upper limit.", "vibrations": "from the clean face", "log10_chance_that_a_colliding_molecule_reacts_before_it_leaves": {"r²SCAN+rVV10": [0.0, 0.0, 0.0], "rev-vdW-DF2": [0.0, 0.0, 0.0], "optB88-vdW": [0.0, 0.0, 0.0], "spread": [0.0, 0.0, 0.0]}, "log10_rate_per_site_per_second_if_it_were_the_only_reaction": {"r²SCAN+rVV10": [4.1, 4.1, 4.0], "rev-vdW-DF2": [4.1, 4.1, 4.0], "optB88-vdW": [4.1, 4.1, 4.0], "spread": [0.0, 0.0, 0.0]}}, {"equation": "MoCl₅ → its products* (Mo–Cl parted)", "note": "No barrier was found on the path to its product, so its rate is an upper limit.", "vibrations": "estimated", "log10_rate_per_site_per_second_if_it_were_the_only_reaction": {"r²SCAN+rVV10": [4.1, 4.1, 4.0], "rev-vdW-DF2": [4.1, 4.1, 4.0], "optB88-vdW": [4.1, 4.1, 4.0], "spread": [0.0, 0.0, 0.0]}}]}}, "run_times": ["annealing of the layer with the learned potential PET-MAD and D3(BJ), 2 runs (116 to 130 atoms): 257 to 279 s each on 16 vCPUs (AMD EPYC).", "search for the precursor's poses on the layer with the learned potential PET-MAD and D3(BJ), 2 runs (122 to 136 atoms): 368 to 436 s each on 16 vCPUs (AMD EPYC).", "search for the precursor's reaction in the layer with the learned potential PET-MAD and D3(BJ), 2 runs (122 to 136 atoms): 1,220 to 2,238 s each on 16 vCPUs (AMD EPYC).", "r²SCAN+rVV10 relaxation of a molecule in the DFT code, with the learned potential PET-MAD choosing the steps (6 atoms): 102 s on 8 vCPUs (AMD EPYC).", "r²SCAN+rVV10 single point of a molecule in the DFT code, with a search for lower electronic states (6 atoms): 49 s on 8 vCPUs (AMD EPYC).", "r²SCAN+rVV10 relaxation, with the learned potential PET-MAD choosing the steps, 6 runs (122 to 136 atoms): 493 to 1,358 s each on 32 vCPUs (AMD EPYC, Intel Xeon).", "anneals by molecular dynamics, and relaxations with a learned potential, and not DFT (136 atoms): 142 s on one shared H100.", "r²SCAN+rVV10 single point, with a search for lower electronic states, 5 runs (122 to 136 atoms): 311 to 978 s each on 32 vCPUs (AMD EPYC, Intel Xeon).", "r²SCAN+rVV10 relaxation, with the learned potential PET-MAD choosing the steps, 3 runs (116 to 130 atoms): 54 to 179 s each on 16 vCPUs (AMD EPYC, Intel Xeon).", "r²SCAN+rVV10 single point, with a search for lower electronic states, 2 runs (116 to 130 atoms): 911 to 3,150 s each on 16 vCPUs (AMD EPYC, Intel Xeon).", "rev-vdW-DF2 single point, with a search for lower electronic states, 4 runs (116 to 130 atoms): 367 to 767 s each on 16 vCPUs (AMD EPYC, Intel Xeon).", "optB88-vdW single point, with a search for lower electronic states, 4 runs (116 to 130 atoms): 361 to 1,115 s each on 16 vCPUs (AMD EPYC, Intel Xeon).", "rev-vdW-DF2 single point of a molecule in the DFT code, with a search for lower electronic states (6 atoms): 35 s on 8 vCPUs (AMD EPYC).", "optB88-vdW single point of a molecule in the DFT code, with a search for lower electronic states (6 atoms): 52 s on 8 vCPUs (AMD EPYC).", "rev-vdW-DF2 single point, with a search for lower electronic states, 3 runs (136 atoms): 268 to 312 s each on 32 vCPUs (AMD EPYC, Intel Xeon).", "optB88-vdW single point, with a search for lower electronic states, 3 runs (136 atoms): 544 to 862 s each on 32 vCPUs (Intel Xeon)."]}